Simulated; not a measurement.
{"formula": "MgMnSc4S8", "space_group": "R3m", "property": "relaxed structure and formation energy", "method": {"name": "r²SCAN", "program": "dft", "known_error": "On compounds other than oxides and halides in our tests, it missed measured formation enthalpies by 0.06 eV per atom and volumes by 1.6% on average. Its competing phases and elements may have used one too. Put on one zero, their energies agreed within 0.13 meV per atom in nine of ten, but about one magnetic run in fifty ended in another state."}, "notes": ["A learned potential took the relaxation's first steps, and DFT finished it. No distortion of lower symmetry was looked for, except any that an order of spins or orbitals brings, so the crystal may be unstable against one.", "The hull is built from a list of measured and predicted phases of these elements, in the same method. Most of those were relaxed by a learned potential and then loosely by DFT, which in a few left the potential's cell as it was.", "In our tests the cohesive energies of 22 transition metals missed by 0.4 eV per atom on average, and a compound carries its elements' errors in proportion.", "A label such as Sc1 counts that element's sites, in the structure's order.", "Our list of phases has no other structure of this formula, so none was compared.", "Its gap is called direct or indirect in the zone of the magnetic cell, which is twice as large as the crystal's primitive cell and folds its bands.", "r²SCAN can choose the wrong magnetic order, or give one to a crystal that really has none."], "caution": "Some of these results are doubtful; see the notes after them.", "structure": {"cell": {"a": 7.564, "c": 18.379}, "sites": [["Mg", "3a", 0, 0, 0], ["Mn", "3a", 0, 0, 0.3745], ["Sc", "3a", 0, 0, 0.7572], ["Sc", "9b", 0.1634, 0.8366, 0.2125], ["S", "3a", 0, 0, 0.1345], ["S", "3a", 0, 0, 0.6219], ["S", "9b", 0.1552, 0.8448, 0.4637], ["S", "9b", 0.1767, 0.8233, 0.9579]], "relaxed_in": "r²SCAN", "before_relaxation": {"source": "a calculated one from the Alexandria database", "space_group": "R3m", "cell": {"a": 7.583, "c": 18.387}, "sites": [["Mg", "3a", 0, 0, 0], ["Mn", "3a", 0, 0, 0.3743], ["Sc", "3a", 0, 0, 0.7578], ["Sc", "9b", 0.1635, 0.8365, 0.2125], ["S", "3a", 0, 0, 0.1347], ["S", "3a", 0, 0, 0.6221], ["S", "9b", 0.1545, 0.8455, 0.4632], ["S", "9b", 0.1773, 0.8227, 0.9583]]}}, "values": {"formation_energy_eV_per_atom": -1.911, "energy_above_hull_meV_per_atom": 72, "cohesive_energy_eV_per_atom": 5.1, "band_gap_eV": 1.39, "gap_is_direct": false, "least_direct_gap_eV": 1.44, "density_g_per_cm3": 2.82, "volume_Å3_per_atom": 21.68, "magnetic_order": "antiferromagnetic", "kind_of_order_is_decided_in_this_method": true, "net_moment_μB_per_formula_unit": 0.0, "dimensions_of_bonding": 3, "is_polar": true, "nearest_neighbours_Å": {"Mg–S": 2.44, "Sc–S": 2.45, "Mn–S": 2.56}, "neighbours": {"Mg": "4 S (3 at 2.44 and 1 at 2.47 Å) [MgS₄ tetrahedron]", "Mn": "6 S (3 at 2.56 and 3 at 2.61 Å) [MnS₆ octahedron, angles 85 to 94°]", "Sc1": "4 S (3 at 2.45 and 1 at 2.49 Å) [ScS₄ tetrahedron]", "Sc2": "6 S at 2.55 to 2.63 Å [ScS₆ octahedron, angles 85 to 94°]", "S1": "1 Mg at 2.47 Å and 3 Sc at 2.58 Å", "S2": "4 Sc (1 at 2.49 and 3 at 2.63 Å)", "S3": "3 Sc (1 at 2.45 and 2 at 2.62 Å) and 1 Mn at 2.61 Å", "S4": "1 Mg at 2.44 Å, 2 Sc at 2.55 Å and 1 Mn at 2.56 Å"}, "shortest_distances_of_other_pairs_Å": {"Mn–Sc": 3.67, "Sc–Sc": 3.71}, "lowest_mixture_of_other_formulas": [{"formula": "MgSc2S4", "space_group": "Fd-3m", "share_of_atoms": 0.5, "formation_energy_eV_per_atom": -2.062, "structure_is_from": "the Materials Project"}, {"formula": "MnSc2S4", "space_group": "Fd-3m", "share_of_atoms": 0.5, "formation_energy_eV_per_atom": -1.903, "structure_is_from": "the Materials Project"}], "energy_above_that_mixture_meV_per_atom": 72}, "notes_on_the_results": {"notes": ["Through its 4 S, Mg shares corners with 3 Mn and 9 Sc. Through its 6 S, Mn shares edges with 6 Sc, and corners with 3 Mg and 3 Sc. Through its 4 S, Sc1 shares corners with 3 Mn and 9 Sc (Sc–S–Sc 121 to 122°). Through its 6 S, Sc2 shares edges with 2 Mn and 4 Sc, and corners with 3 Mg and 3 Sc (Sc–S–Sc 121 to 122°).", "The formation energy is relative to hcp Mg, antiferromagnetic δ-Mn (lower in r²SCAN than its usual form), hcp Sc (ferromagnetic in r²SCAN, unlike the real metal; the moments lower that metal by about 40 meV per Sc atom) and orthorhombic S₈.", "Without a U, the gap in r²SCAN of a compound with moments on an open d shell can be several times too narrow."]}, "run_times": {"relaxation_and_ground_state": ["The learned potential PET-OMat, first guess at the structure, which DFT may not use (14 atoms): 13 s on 4 vCPUs (AMD EPYC).", "r²SCAN single point, 7 runs (spin-polarised): from 11 s (14 atoms, 3×3×3 k-mesh, light settings) to 35 s (14 atoms, 128 k-points) on 4 vCPUs (AMD EPYC), summing to 2.6 min.", "r²SCAN single point, 3 runs (28 atoms, spin-polarised): from 16 s (64 k-points) to 20 s (32 k-points, light settings) on 16 vCPUs (AMD EPYC), summing to 55 s.", "r²SCAN relaxation (14 atoms, 3×3×3 k-mesh, spin-polarised, 6 steps): 23 s on 4 vCPUs (AMD EPYC).", "r²SCAN single point with band energies, 2 runs (28 atoms, 64 k-points, spin-polarised): 34 s (bands at 19 k-points) and 41 s (bands at 27 k-points) on 16 vCPUs (AMD EPYC).", "Together these used 47 vCPU-minutes."]}}